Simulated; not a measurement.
{"formula": "Ag2MgP2S6", "space_group": "C2/c", "property": "infrared spectrum", "method": {"name": "r²SCAN, from the harmonic vibrations at Γ and the Born charges", "program": "dft", "known_error": "In our tests of r²SCAN on 200 measured infrared and Raman lines of 41 crystals, half of the frequencies were within 1.6% and nine in ten within 7%, soft ones worst, but no intensity was compared with a measurement."}, "notes": ["By symmetry, the optical modes are 16Ag + 17Bg, seen in Raman spectra alone; and 15Au + 15Bu, seen in infrared spectra alone.", "Only a few kinds of bond are examined in naming a mode's motion, so it may also stretch others.", "The lines are at their harmonic, transverse frequencies. Stability away from Γ wasn't calculated. Intensities are areas, averaged over directions and for a mole of the formula as it's written. A relative one has the largest as 100, and is null where symmetry forbids the line. Brackets give the direction of the field that is absorbed. Only the main shares of the kinetic energy are given.", "The remaining notes are on the crystal's structure and ground state.", "r²SCAN puts Cu's and Ag's filled d levels too high, so such a compound's gap is typically 0.6 to 1.1 eV too narrow, and can close."], "caution": "The crystal's structure or ground state is in some doubt; see the notes after the results.", "structure": {"cell": {"a": 6.351, "b": 10.988, "c": 13.746, "beta": 98.8}, "sites": [["Ag", "8f", 0.0402, 0.0835, 0.3619], ["Mg", "4e", 0, 0.4183, 0.25], ["P", "8f", 0.0295, 0.2495, 0.8327], ["S", "8f", 0.0663, 0.4149, 0.6234], ["S", "8f", 0.1478, 0.1115, 0.622], ["S", "8f", 0.1526, 0.2775, 0.1253]], "relaxed_in": "r²SCAN", "starting_structure": "a calculated one from the Materials Project"}, "values": {"infrared_active_lines": 30, "strongest_line_cm-1": 554, "its_intensity_km_per_mol": 844, "total_intensity_km_per_mol": 3078, "highest_polar_longitudinal_frequency_cm-1": 582, "lines": [{"frequency_cm-1": 20, "symmetry": "Ag", "relative_intensity": null, "raman_active": true, "kinetic_energy": "Ag 47%, S 37%"}, {"frequency_cm-1": 21, "symmetry": "Bg", "relative_intensity": null, "raman_active": true, "kinetic_energy": "Ag 47%, S 37%"}, {"frequency_cm-1": 23, "symmetry": "Bg", "relative_intensity": null, "raman_active": true, "kinetic_energy": "Ag 93%"}, {"frequency_cm-1": 33, "symmetry": "Bu (⊥ b)", "relative_intensity": 2, "raman_active": false, "kinetic_energy": "Ag 56%, S 30%"}, {"frequency_cm-1": 51, "symmetry": "Bu (⊥ b)", "relative_intensity": 0, "raman_active": false, "kinetic_energy": "Ag 67%, S 30%"}, {"frequency_cm-1": 52, "symmetry": "Au (∥ b)", "relative_intensity": 0, "raman_active": false, "kinetic_energy": "Ag 68%, S 29%"}, {"frequency_cm-1": 52, "symmetry": "Ag", "relative_intensity": null, "raman_active": true, "kinetic_energy": "Ag 68%, S 28%"}, {"frequency_cm-1": 54, "symmetry": "Bg", "relative_intensity": null, "raman_active": true, "kinetic_energy": "Ag 68%, S 28%"}, {"frequency_cm-1": 58, "symmetry": "Ag", "relative_intensity": null, "raman_active": true, "kinetic_energy": "Ag 99%"}, {"frequency_cm-1": 59, "symmetry": "Au (∥ b)", "relative_intensity": 0, "raman_active": false, "kinetic_energy": "Ag 99%"}, {"frequency_cm-1": 70, "symmetry": "Bg", "relative_intensity": null, "raman_active": true, "kinetic_energy": "S 61%, P 20%"}, {"frequency_cm-1": 107, "symmetry": "Au (∥ b)", "relative_intensity": 0, "raman_active": false, "kinetic_energy": "Ag 39%, S 38%"}, {"frequency_cm-1": 108, "symmetry": "Bu (⊥ b)", "relative_intensity": 0, "raman_active": false, "kinetic_energy": "Ag 40%, S 36%"}, {"frequency_cm-1": 108, "symmetry": "Bg", "relative_intensity": null, "raman_active": true, "kinetic_energy": "S 39%, Ag 36%"}, {"frequency_cm-1": 109, "symmetry": "Ag", "relative_intensity": null, "raman_active": true, "kinetic_energy": "S 39%, Ag 36%"}, {"frequency_cm-1": 144, "symmetry": "Au (∥ b)", "relative_intensity": 2, "raman_active": false, "kinetic_energy": "S 57%, Ag 26%"}, {"frequency_cm-1": 145, "symmetry": "Bu (⊥ b)", "relative_intensity": 2, "raman_active": false, "kinetic_energy": "S 58%, Ag 24%"}, {"frequency_cm-1": 145, "symmetry": "Ag", "relative_intensity": null, "raman_active": true, "kinetic_energy": "S 58%, Ag 24%"}, {"frequency_cm-1": 147, "symmetry": "Bg", "relative_intensity": null, "raman_active": true, "kinetic_energy": "S 60%, Ag 21%"}, {"frequency_cm-1": 162, "symmetry": "Ag", "relative_intensity": null, "raman_active": true, "kinetic_energy": "S 89%"}, {"frequency_cm-1": 162, "symmetry": "Au (∥ b)", "relative_intensity": 0, "raman_active": false, "kinetic_energy": "S 87%"}, {"frequency_cm-1": 166, "symmetry": "Bg", "relative_intensity": null, "raman_active": true, "kinetic_energy": "S 77%"}, {"frequency_cm-1": 166, "symmetry": "Bu (⊥ b)", "relative_intensity": 0, "raman_active": false, "kinetic_energy": "S 89%"}, {"frequency_cm-1": 172, "symmetry": "Bu (⊥ b)", "relative_intensity": 1, "raman_active": false, "kinetic_energy": "Mg 39%, S 36%, P 25%"}, {"frequency_cm-1": 174, "symmetry": "Bg", "relative_intensity": null, "raman_active": true, "kinetic_energy": "S 45%, Mg 31%, P 22%"}, {"frequency_cm-1": 197, "symmetry": "Au (∥ b)", "relative_intensity": 1, "raman_active": false, "kinetic_energy": "S 92%"}, {"frequency_cm-1": 199, "symmetry": "Bg", "relative_intensity": null, "raman_active": true, "kinetic_energy": "S 63%, Mg 15%"}, {"frequency_cm-1": 199, "symmetry": "Bu (⊥ b)", "relative_intensity": 14, "raman_active": false, "kinetic_energy": "S 62%, Mg 17%"}, {"frequency_cm-1": 200, "symmetry": "Ag", "relative_intensity": null, "raman_active": true, "kinetic_energy": "S 70%, P 15%"}, {"frequency_cm-1": 200, "symmetry": "Au (∥ b)", "relative_intensity": 7, "raman_active": false, "kinetic_energy": "S 73%"}, {"frequency_cm-1": 204, "symmetry": "Ag", "relative_intensity": null, "raman_active": true, "kinetic_energy": "S 96%"}, {"frequency_cm-1": 217, "symmetry": "Bu (⊥ b)", "relative_intensity": 25, "raman_active": false, "kinetic_energy": "S 52%, Mg 42%"}, {"frequency_cm-1": 219, "symmetry": "Bg", "relative_intensity": null, "raman_active": true, "kinetic_energy": "S 49%, Mg 45%"}, {"frequency_cm-1": 233, "symmetry": "Bg", "relative_intensity": null, "raman_active": true, "kinetic_energy": "S 73%"}, {"frequency_cm-1": 234, "symmetry": "Au (∥ b)", "relative_intensity": 31, "raman_active": false, "kinetic_energy": "Mg 51%, S 43%"}, {"frequency_cm-1": 234, "symmetry": "Ag", "relative_intensity": null, "raman_active": true, "kinetic_energy": "Mg 53%, S 40%"}, {"frequency_cm-1": 234, "symmetry": "Bu (⊥ b)", "relative_intensity": 5, "raman_active": false, "kinetic_energy": "S 70%, Mg 15%"}, {"frequency_cm-1": 235, "symmetry": "Au (∥ b)", "relative_intensity": 4, "raman_active": false, "kinetic_energy": "S 94%"}, {"frequency_cm-1": 239, "symmetry": "Ag", "relative_intensity": null, "raman_active": true, "kinetic_energy": "S 96%"}, {"frequency_cm-1": 291, "symmetry": "Bu (⊥ b)", "relative_intensity": 10, "raman_active": false, "kinetic_energy": "S 87%"}, {"frequency_cm-1": 292, "symmetry": "Ag", "relative_intensity": null, "raman_active": true, "kinetic_energy": "S 86%"}, {"frequency_cm-1": 292, "symmetry": "Bg", "relative_intensity": null, "raman_active": true, "kinetic_energy": "S 87%"}, {"frequency_cm-1": 294, "symmetry": "Au (∥ b)", "relative_intensity": 10, "raman_active": false, "kinetic_energy": "S 87%"}, {"frequency_cm-1": 305, "symmetry": "Bg", "relative_intensity": null, "raman_active": true, "kinetic_energy": "S 83%"}, {"frequency_cm-1": 306, "symmetry": "Bu (⊥ b)", "relative_intensity": 2, "raman_active": false, "kinetic_energy": "S 83%"}, {"frequency_cm-1": 307, "symmetry": "Au (∥ b)", "relative_intensity": 5, "raman_active": false, "kinetic_energy": "S 82%"}, {"frequency_cm-1": 308, "symmetry": "Ag", "relative_intensity": null, "raman_active": true, "kinetic_energy": "S 82%"}, {"frequency_cm-1": 343, "symmetry": "Bu (⊥ b)", "relative_intensity": 17, "raman_active": false, "kinetic_energy": "S 48%, Mg 42%"}, {"frequency_cm-1": 352, "symmetry": "Bg", "relative_intensity": null, "raman_active": true, "kinetic_energy": "S 53%, Mg 40%"}, {"frequency_cm-1": 365, "symmetry": "Au (∥ b)", "relative_intensity": 0, "raman_active": false, "kinetic_energy": "S 80%, P 20%"}, {"frequency_cm-1": 365, "symmetry": "Ag", "relative_intensity": null, "raman_active": true, "kinetic_energy": "S 80%, P 20%"}, {"frequency_cm-1": 443, "symmetry": "Bu (⊥ b)", "relative_intensity": 19, "raman_active": false, "kinetic_energy": "S 70%, P 29%", "motion": "stretches P–S"}, {"frequency_cm-1": 454, "symmetry": "Bg", "relative_intensity": null, "raman_active": true, "kinetic_energy": "S 66%, P 31%", "motion": "stretches P–S"}, {"frequency_cm-1": 545, "symmetry": "Au (∥ b)", "relative_intensity": 50, "raman_active": false, "kinetic_energy": "P 69%, S 31%", "motion": "stretches P–S"}, {"frequency_cm-1": 545, "symmetry": "Ag", "relative_intensity": null, "raman_active": true, "kinetic_energy": "P 69%, S 31%", "motion": "stretches P–S"}, {"frequency_cm-1": 549, "symmetry": "Bg", "relative_intensity": null, "raman_active": true, "kinetic_energy": "P 65%, S 35%", "motion": "stretches P–S"}, {"frequency_cm-1": 549, "symmetry": "Bu (⊥ b)", "relative_intensity": 5, "raman_active": false, "kinetic_energy": "P 64%, S 35%", "motion": "stretches P–S"}, {"frequency_cm-1": 549, "symmetry": "Ag", "relative_intensity": null, "raman_active": true, "kinetic_energy": "P 66%, S 34%", "motion": "stretches P–S"}, {"frequency_cm-1": 550, "symmetry": "Au (∥ b)", "relative_intensity": 30, "raman_active": false, "kinetic_energy": "P 68%, S 32%", "motion": "stretches P–S"}, {"frequency_cm-1": 553, "symmetry": "Bg", "relative_intensity": null, "raman_active": true, "kinetic_energy": "P 62%, S 38%", "motion": "stretches P–S"}, {"frequency_cm-1": 554, "symmetry": "Bu (⊥ b)", "relative_intensity": 100, "raman_active": false, "kinetic_energy": "P 62%, S 38%", "motion": "stretches P–S"}, {"frequency_cm-1": 556, "symmetry": "Au (∥ b)", "relative_intensity": 22, "raman_active": false, "kinetic_energy": "P 64%, S 35%", "motion": "stretches P–S"}, {"frequency_cm-1": 556, "symmetry": "Ag", "relative_intensity": null, "raman_active": true, "kinetic_energy": "P 65%, S 34%", "motion": "stretches P–S"}]}, "ground_state": {"method": "r²SCAN", "program": "dft", "energy_above_hull_meV_per_atom": 0, "magnetic_order": "none"}, "notes_on_the_results": {"notes": ["The Born charges, as means over directions and each element's atoms, are 0.92 for Ag, 2.24 for Mg, 2.19 for P and −1.41 for S. A line's dipole needn't follow from the mean Born charges, since their principal values run from 1.45 to 2.65 for Mg, from 1.12 to 2.74 for P and from −2.33 to −0.69 for S.", "The remaining notes are on the crystal's structure and ground state.", "The crystal's relaxation moved far from the starting structure."]}, "run_times": {"this_property": ["r²SCAN DFPT Γ-point phonons, permittivity and Born charges with their ground state (22 atoms, 32 k-points, further k-points of its own for the field's response): 2.4 min on 16 vCPUs (Intel Xeon)."]}}